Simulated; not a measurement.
{"formula": "Na2Sr5Cl12", "space_group": "C2/m", "property": "electric field gradients and quadrupole couplings", "method": {"name": "r²SCAN+rVV10", "program": "dft", "known_error": "In our tests on 74 crystals, 83 quadrupole couplings of various elements lay typically 10% from the measured ones, and within 25% four times in five, though small ones can be far off."}, "notes": ["The gradients are for atoms at rest. Vzz is the tensor's principal value of largest size. A coupling is the size of eQVzz/h, for the isotope's tabulated quadrupole moment Q (Stone, IAEA, INDC(NDS)-0833, 2021). A site's number counts its element's sites in the structure's order.", "The remaining notes are on the crystal's structure and ground state.", "The gap of a halide in r²SCAN+rVV10 is typically 25 to 35% too narrow, by our tests."], "caution": "Some of these results are doubtful; see the notes after them.", "structure": {"cell": {"a": 16.076, "b": 7.398, "c": 9.399, "beta": 106.99}, "sites": [["Na", "4g", 0, 0.238, 0], ["Sr", "2c", 0, 0, 0.5], ["Sr", "4i", 0.3086, 0, 0.6525], ["Sr", "4i", 0.3177, 0, 0.1561], ["Cl", "4i", 0.0219, 0, 0.8018], ["Cl", "4i", 0.497, 0, 0.7827], ["Cl", "8j", 0.1531, 0.2516, 0.5677], ["Cl", "8j", 0.1755, 0.2606, 0.0981]], "relaxed_in": "r²SCAN+rVV10", "starting_structure": "a calculated one from the Alexandria database"}, "values": {"sites": {"Na": {"Vzz_1e21_V_per_m2": -0.36, "asymmetry": 0.1, "isotope": "23Na", "quadrupole_coupling_size_MHz": 0.909, "highest_NQR_line_MHz": 0.455}, "Sr1": {"Vzz_1e21_V_per_m2": -10.1, "asymmetry": 0.45, "isotope": "87Sr", "quadrupole_coupling_size_MHz": 74.3, "highest_NQR_line_MHz": 12.2}, "Sr2": {"Vzz_1e21_V_per_m2": -1.28, "asymmetry": 0.43, "isotope": "87Sr", "quadrupole_coupling_size_MHz": 9.46, "highest_NQR_line_MHz": 1.55}, "Sr3": {"Vzz_1e21_V_per_m2": -2.97, "asymmetry": 0.21, "isotope": "87Sr", "quadrupole_coupling_size_MHz": 21.9, "highest_NQR_line_MHz": 3.64}, "Cl1": {"Vzz_1e21_V_per_m2": 2.05, "asymmetry": 0.01, "Vzz_axis": "at 41° to its shortest bond (to Na)", "isotope": "35Cl", "quadrupole_coupling_size_MHz": 4.05, "highest_NQR_line_MHz": 2.02}, "Cl2": {"Vzz_1e21_V_per_m2": 3.62, "asymmetry": 0.66, "Vzz_axis": "towards a neighbouring Sr", "isotope": "35Cl", "quadrupole_coupling_size_MHz": 7.16, "highest_NQR_line_MHz": 3.83}, "Cl3": {"Vzz_1e21_V_per_m2": -1.32, "asymmetry": 0.83, "Vzz_axis": "at 52° to its shortest bond (to Sr)", "isotope": "35Cl", "quadrupole_coupling_size_MHz": 2.61, "highest_NQR_line_MHz": 1.45}, "Cl4": {"Vzz_1e21_V_per_m2": -1.97, "asymmetry": 0.69, "Vzz_axis": "at 35° to its shortest bond (to Na)", "isotope": "35Cl", "quadrupole_coupling_size_MHz": 3.89, "highest_NQR_line_MHz": 2.09}}}, "ground_state": {"method": "r²SCAN+rVV10", "program": "dft", "energy_above_hull_meV_per_atom": 58, "magnetic_order": "none"}, "notes_on_the_results": {"notes": ["By Löwdin's projections, Cl1's p orbital along the axis of Vzz holds 1.86 electrons, and the two across it 1.90 each on average; Cl2's p orbital along the axis of Vzz holds 1.82 electrons, and the two across it 1.89 each on average; Cl4's p orbital along the axis of Vzz holds 1.87 electrons, and the two across it 1.83 each on average. These counts move charge from anions to cations, so they compare only between sites with like neighbours, and to about 0.03 electron. In our tests an imbalance of under 0.2 electron followed the gradient poorly.", "Where the asymmetry is near 1, Vzz's sign and axis say little."]}, "run_times": {"this_property": ["r²SCAN+rVV10 single point with electric field gradients (19 atoms, 75 k-points): 14 s on 16 vCPUs (Intel Xeon).", "r²SCAN+rVV10 single point (19 atoms, 75 k-points): 21 s on 16 vCPUs (Intel Xeon).", "Together these used 9.3 vCPU-minutes."]}}